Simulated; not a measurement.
{"material": "amorphous Fe₆₅B₂₂P₁₃", "nominal_atomic_percent": {"B": 22.0, "Fe": 65.0, "P": 13.0}, "how_its_cells_were_made": "The learned potential PET-OMat-S 1.0 cooled 4 melts of about 100 atoms (starting temperature 2300 to 2400 K) at 63 to 67 K/ps, with its pressure corrected to DFT's, to 45% of their starting temperature, and then to 300 K in a few ps. VASP, in r²SCAN at one k-point, with collinear spin from a ferromagnetic start, then relaxed each glass's atoms and volume at 0 K. So fast a quench leaves more disorder than a real glass has, and the composition may really crystallise or unmix.", "cell": "Number 4 of 4. One cell's values scatter about the glass's.", "atoms_in_the_cell": {"B": 23, "Fe": 67, "P": 13}, "structure": {"method": "A learned potential's quench, relaxed in r²SCAN by VASP.", "cubic_cell_side_angstrom": 10.197, "positions_angstrom": {"B": [[2.9, 2.09, 2.75], [5.03, 3.61, 4.77], [5.63, 5.34, 9.5], [7.51, 3.84, 1.68], [2.81, 7.18, 9.17], [10.08, 7.73, 5.95], [9.61, 4.52, 5.16], [7.12, 0.1, 4.35], [0.38, 4.41, 0.74], [9.65, 9.05, 7.0], [9.65, 7.15, 9.71], [9.92, 2.23, 2.9], [1.37, 1.51, 0.42], [0.38, 5.58, 4.05], [9.87, 9.37, 3.19], [1.39, 5.11, 8.01], [3.22, 2.66, 8.49], [1.26, 9.39, 2.66], [9.51, 6.36, 2.86], [7.93, 1.31, 5.28], [8.83, 7.88, 3.39], [6.07, 9.63, 3.15], [2.27, 4.45, 0.78]], "Fe": [[6.45, 2.12, 0.89], [0.06, 3.56, 6.89], [1.32, 3.32, 9.33], [8.91, 8.98, 8.93], [8.17, 7.64, 6.86], [7.39, 4.03, 9.53], [7.32, 3.95, 4.89], [9.32, 0.98, 6.99], [1.27, 1.11, 3.73], [2.68, 0.81, 9.26], [6.87, 8.13, 4.41], [3.41, 4.18, 2.71], [1.22, 5.57, 2.23], [3.45, 2.21, 4.66], [2.35, 3.59, 6.93], [3.28, 6.18, 7.04], [9.26, 4.21, 3.01], [9.15, 2.88, 0.8], [5.32, 2.95, 9.03], [5.08, 5.64, 4.82], [7.17, 1.01, 8.92], [8.78, 5.63, 0.97], [4.99, 9.86, 8.46], [7.2, 5.57, 2.98], [0.0, 0.56, 1.71], [6.17, 9.57, 1.02], [8.85, 6.41, 4.79], [0.77, 7.36, 7.99], [4.67, 3.37, 6.75], [2.3, 7.85, 1.89], [2.79, 6.38, 3.88], [4.85, 7.12, 8.86], [8.0, 9.47, 2.49], [3.49, 2.73, 0.65], [8.41, 5.02, 6.98], [7.4, 2.69, 7.01], [3.48, 4.73, 9.03], [3.83, 8.75, 0.15], [1.28, 6.11, 10.04], [5.64, 4.49, 1.05], [2.6, 0.33, 1.62], [6.02, 7.0, 0.86], [5.74, 3.16, 2.96], [7.84, 1.81, 3.04], [5.95, 1.82, 5.02], [0.7, 7.74, 3.99], [9.48, 2.45, 4.87], [5.59, 7.75, 6.66], [4.56, 8.31, 2.65], [0.91, 5.82, 6.05], [7.15, 10.04, 6.6], [8.94, 9.34, 5.0], [10.01, 0.96, 9.48], [5.95, 5.17, 7.51], [1.1, 9.72, 5.96], [3.25, 1.03, 6.89], [2.98, 8.74, 7.76], [2.83, 9.38, 4.09], [1.32, 3.74, 4.32], [9.67, 5.0, 9.01], [1.28, 2.9, 1.84], [4.67, 0.92, 2.73], [10.02, 7.91, 1.56], [1.31, 8.82, 10.02], [3.58, 6.17, 0.81], [5.04, 9.88, 5.07], [7.49, 6.51, 9.0]], "P": [[4.28, 7.8, 4.93], [8.21, 0.68, 0.76], [6.94, 6.16, 5.69], [6.75, 8.61, 8.43], [1.29, 1.79, 5.87], [9.08, 2.76, 8.59], [3.24, 4.52, 5.19], [2.08, 7.78, 5.79], [5.51, 1.34, 7.17], [4.94, 5.96, 2.62], [4.63, 0.81, 0.26], [8.02, 7.93, 0.66], [0.99, 9.99, 8.09]]}}, "density": {"method": "The volume that VASP's r²SCAN gave after the learned potential's quench.", "known_error": "Against 31 measured amorphous metals it was 3% high on average, and its root-mean-square error in a change was 9%.", "g_per_cm3": 6.88}}